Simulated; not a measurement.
{"formula": "AuAsO4", "space_group": "I-4", "property": "piezoelectric response", "method": {"name": "r²SCAN, from the Berry phases and stresses of strained cells, the Born charges and the vibrations at Γ, at 0 K", "program": "dft", "known_error": "In our tests of r²SCAN on three crystals like wurtzite, d₃₃ was 2 to 20% from the measured one, and a soft crystal's coefficients, or those whose electrons' and atoms' parts largely cancel, can be much further off."}, "notes": ["The coefficients are the independent ones of one domain, in Voigt's notation, with x along a and y in the plane of a and b. e is for a held strain, and d for a free crystal. Both change sign in the inverted crystal.", "The values leave out spin–orbit coupling.", "The remaining notes are on the crystal's structure and ground state.", "In our tests on compounds of Rh, Ir, Pd, Pt or Au with oxygen or a halogen, the gap in r²SCAN was typically 30 to 50% narrower than HSE06's, which may itself be too wide."], "values": {"largest_longitudinal_e_C_per_m2": 0.26, "largest_longitudinal_d_pC_per_N": 4.0, "largest_shear_d_pC_per_N": 9.3, "size_of_hydrostatic_d_pC_per_N": 0.0, "largest_longitudinal_g_mV_m_per_N": 65.3, "largest_thickness_coupling_k2_percent": 1.0, "largest_shear_thickness_coupling_k2_percent": 2.5, "largest_clamped_film_e31f_C_per_m2": 0.35, "largest_harvesting_figure_GPa": 2.2, "e_C_per_m2": {"e14": 0.05, "e15": 0.23, "e31": 0.14, "e36": 0.24}, "d_pC_per_N": {"d14": 1.5, "d15": 7.4, "d31": 0.9, "d36": 9.1}, "elastic_constants_GPa": {"C11": 193, "C12": -35.4, "C13": 42.9, "C33": 60.9, "C44": 30.8, "C66": 27.5, "C16": -7.3}}, "structure": {"cell": {"a": 6.035, "c": 4.471}, "sites": [["Au", "2a", 0, 0, 0], ["As", "2c", 0, 0.5, 0.25], ["O", "8g", 0.1175, 0.3081, 0.0198]], "relaxed_in": "r²SCAN", "starting_structure": "a calculated one from the Open Quantum Materials Database"}, "ground_state": {"method": "r²SCAN", "program": "dft", "energy_above_hull_meV_per_atom": 51, "magnetic_order": "none"}, "notes_on_the_results": {"notes": ["The longitudinal e is largest in size along (x, y, z) = (−0.20, 0.79, 0.58), at −0.26 C/m². Of that, +0.34 comes from the electrons with the atoms held, and −0.60 from the atoms' shifts, to which the vibration at 746 cm⁻¹ (85% O and 14% As, by kinetic energy) gives −0.66.", "A plate's most nearly longitudinal thickness vibration has a coupling k² of up to 1.0%, with the plate's normal along (x, y, z) = (0.60, 0.30, 0.74). Along it, the static permittivity with the cell held is 6.0, and the stiffness against stretching is 96 GPa. A shear thickness vibration's k² is up to 2.5%, with the normal along (x, y, z) = (−0.10, 0.99, 0.00). Its motion is along (x, y, z) = (0.00, 0.00, 1.00), with an e of 0.23 C/m² in size and a stiffness at zero field of 30.8 GPa. The static permittivity along that normal is 8.0.", "In a film that its substrate holds in the plane, the transverse coefficient e₃₁,f, which is the charge on its faces for a stretch in the plane, is up to 0.35 C/m² in size, with the film's normal along (x, y, z) = (0.67, 0.38, 0.64). With that normal, e₃₁,f is −0.35 C/m² for a stretch along (x, y, z) = (0.73, −0.50, −0.47), against −0.02 for one across that. Of the −0.35, +0.40 comes from the electrons with the atoms held, and −0.75 from the atoms' shifts, to which the vibration at 746 cm⁻¹ (85% O and 14% As, by kinetic energy) gives −0.69. The harvesting figure e₃₁,f²/ε is up to 2.2 GPa, with the normal along (x, y, z) = (0.64, 0.28, 0.72), where the film's relative permittivity is 6.2.", "In size, the largest longitudinal d is 4.0 pC/N, along (x, y, z) = (−0.25, 0.78, 0.58). The largest voltage coefficient g of a plate with electrodes on its faces, which is d over the free crystal's permittivity, both along its normal, is 65.3 mV m/N, along (x, y, z) = (−0.24, 0.73, 0.65). The largest shear coefficient of any cut is 9.3 pC/N in size, with the field along c, and the shear in the plane normal to the field. The crystal isn't polar, so an equal pressure on all sides gives no polarisation.", "The remaining notes are on the crystal's structure and ground state.", "The crystal lies 51 meV per atom above another structure of this formula, one from the Materials Project in space group C2/c."]}, "run_times": {"this_property": ["r²SCAN DFPT Γ-point phonons, permittivity and Born charges with their ground state (6 atoms, 192 k-points, further k-points of its own for the field's response): 16 s on 16 vCPUs (Intel Xeon).", "r²SCAN single point with Berry-phase polarisation, 5 runs (6 atoms, 6×6×6 k-mesh): 10 to 19 s each on 4 vCPUs (Intel Xeon), summing to 77 s.", "Together these used 9.4 vCPU-minutes."]}}